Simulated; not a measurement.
{"formula": "KLiPbSe2", "space_group": "C2/m", "property": "one free layer's structure and bands, and the energy to peel it off the crystal", "method": {"name": "r²SCAN+rVV10, with HSE06 for the gap that is marked so", "program": "dft", "known_error": "In our tests its exfoliation energies lay within the wide scatter of measurements for three crystals and 35% under the one measurement for a fourth, the gaps of 11 monolayers were on average a fifth narrower than tunnelling spectra give on a substrate (which itself narrows them), and the ionisation energies of three dichalcogenides were within 0.15 eV of the usual values on a substrate, so that with the narrow gaps their affinities came out 0.4 to 0.6 eV too large, while wide-gap BN's ionisation energy was 1.5 eV too small. Those tests were all without HSE06."}, "notes": ["X lies along the layer's a, and Y along its b.", "The layer's other figures leave out spin–orbit coupling.", "The layer was relaxed with about 14 Å of vacuum between its images, keeping its symmetry, and wasn't tested for distortions or unstable vibrations. Its cell is converged to about 0.3% by its stress, with any steps made between relaxations in fixed cells.", "The space group and the ground state are the bulk crystal's, as are the sizes of the errors in the later notes, though their warnings about the method hold for the layer too.", "The remaining notes are on the crystal's structure and ground state.", "Without spin–orbit coupling, the gap in r²SCAN+rVV10 of a compound of Pb, Bi or Po can be far wider than the real one, as it is in PbTe and Bi₂Te₃.", "With spin–orbit coupling a gap in r²SCAN+rVV10 is usually too narrow, so it needn't be nearer the real one than the gap without."], "caution": "Some of these results are doubtful; see the notes after them.", "values": {"exfoliation_energy_meV_per_Å2": 17.3, "exfoliation_energy_meV_per_atom": 66, "exfoliation_energy_from_a_better_stacking_meV_per_Å2": 21.7, "layer_band_gap_eV": 2.24, "layer_gap_is_direct": null, "layer_least_direct_gap_eV": 2.24, "layer_least_direct_gap_at": "Γ", "layer_band_gap_hse06_eV": 2.57, "layer_band_gap_with_spin_orbit_eV": 2.03, "layer_ionisation_energy_eV": 4.64, "layer_electron_affinity_eV": 2.4, "layer_magnetic_order": "none", "layer_thickness_between_outermost_nuclei_Å": 6.05, "layer_strain_when_freed_percent": {"least": -1.8, "greatest": 3.7}, "layer_spacing_in_the_crystal_Å": 7.53, "shortest_contact_between_layers_Å": 3.52}, "structure": {"free_layer": {"layer_group_in_its_standard_setting": "p2_1/m11", "cell": {"a": 4.263, "b": 9.143, "gamma": 90.0}, "columns": ["element", "x", "y", "height_Å"], "atoms": [["K", 0.25, 0.8079, -1.157], ["K", 0.75, 0.1921, 1.157], ["Li", 0.25, 0.4345, -0.823], ["Li", 0.75, 0.5655, 0.823], ["Pb", 0.75, 0.28, -3.025], ["Pb", 0.25, 0.72, 3.025], ["Se", 0.75, 0.5449, -1.749], ["Se", 0.25, 0.1611, -1.485], ["Se", 0.75, 0.8389, 1.485], ["Se", 0.25, 0.4551, 1.749]], "relaxed_in": "r²SCAN+rVV10"}, "bulk_crystal": {"cell": {"a": 15.182, "b": 4.343, "c": 8.814, "beta": 82.56}, "sites": [["K", "4i", 0.1954, 0, 0.201], ["Li", "4i", 0.1901, 0, 0.5794], ["Pb", "4i", 0.4648, 0, 0.2408], ["Se", "4i", 0.1355, 0, 0.8662], ["Se", "4i", 0.3632, 0, 0.5265]], "relaxed_in": "r²SCAN+rVV10", "starting_structure": "a calculated one from the Alexandria database"}}, "ground_state": {"method": "r²SCAN+rVV10", "program": "dft", "energy_above_hull_meV_per_atom": 55, "magnetic_order": "none"}, "notes_on_the_results": {"notes": ["By an estimate from runs of rigid layers, the crystal would gain 4.4 meV/Å² by sliding its layers to another stacking.", "The layer's gap comes out indirect, with its valence top at a point 0.2 of the way from Γ to X and its conduction bottom at Γ, but by under 0.1 eV, too little for the method to settle.", "In HSE06, by the DFT code, at the same positions and without spin–orbit coupling, the layer's gap is 2.57 eV, direct or nearly so. The crystal's gap in HSE06 is 2.04 eV.", "In the DFT code's r²SCAN+rVV10, the layer's gap is 2.03 eV with spin–orbit coupling and 2.24 eV without.", "The shortest contact between the crystal's layers is Pb–Se, which may be partly a chemical bond, unlike those in the van der Waals crystals of our tests.", "The remaining notes are on the crystal's structure and ground state.", "The crystal's relaxation moved far from the starting structure."]}, "run_times": {"this_property": ["r²SCAN+rVV10 single point, 16 runs (10 atoms): from 22 s (15 k-points, cell with vacuum) to 47 s (72 k-points) on 4 vCPUs (Intel Xeon), summing to 8.7 min.", "r²SCAN+rVV10 single point, 41 runs (10 atoms, 72 k-points): 6 to 20 s each on 16 vCPUs, summing to 7.6 min.", "r²SCAN+rVV10 relaxation in a fixed cell, 6 runs (10 atoms, 18 k-points, cell with vacuum): from 12 s (5 steps) to 17 s (7 steps) on 16 vCPUs (Intel Xeon), summing to 87 s.", "r²SCAN+rVV10 single point with band energies, 4 runs (10 atoms, cell with vacuum): from 9 s (12 k-points, bands at 18 k-points) to 24 s (18 k-points, bands at 18 k-points) on 16 vCPUs (Intel Xeon), summing to 65 s.", "HSE06 single point with band energies (10 atoms, 15 k-points, bands at 4 k-points, cell with vacuum): 28 s on 32 vCPUs (Intel Xeon).", "HSE06 single point with band energies (10 atoms, 36 k-points, bands at 3 k-points): 31 s on 16 vCPUs (Intel Xeon).", "r²SCAN+rVV10+SOC single point with band energies, 2 runs (10 atoms, 15 k-points, cell with vacuum): 15 s (bands at 14 k-points) and 16 s (with a search for the band edges over many further k-points) on 16 vCPUs (Intel Xeon).", "Together these used 3.8 vCPU-hours."]}}